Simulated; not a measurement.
{"formula": "TiAu2Zn6", "space_group": "C2/m", "property": "Bader charges", "method": {"name": "r²SCAN, with Bader's analysis of the density", "program": "our DFT code", "known_error": "In our tests on over 100 crystals, our DFT code's and VASP's mean charges of an element differed by 0.01 e in the median, and by about 0.3 e at most, in perchlorates, where our DFT code's match a calculation with all the electrons."}, "notes": ["Sites are numbered by element in the order of the structure's list, and are given only where an element's atoms differ by 0.05 e or more.", "A Bader charge is not an oxidation state: in a salt it's usually smaller, and in an alloy it also counts how the atoms share the space.", "Our own script averages the atoms' charges, and gives any maximum of the density on a bond between two like atoms of a non-metal or metalloid to those atoms.", "Electrons between the atoms, as in an electride, count as an atom's unless the density has a maximum there.", "The values leave out spin–orbit coupling."], "structure": {"cell": {"a": 7.563, "b": 4.394, "c": 8.412, "beta": 92.9}, "sites": [["Ti", "2a", 0, 0, 0], ["Au", "4i", 0.3216, 0, 0.833], ["Zn", "4i", 0.0123, 0, 0.3353], ["Zn", "4i", 0.3332, 0, 0.5206], ["Zn", "4i", 0.3438, 0, 0.162]], "relaxed_in": "r²SCAN", "starting_structure": "a calculated one from the Alexandria database"}, "values": {"mean_charges_e": {"Ti": 1.43, "Au": -1.2, "Zn": 0.16}, "charges_of_unlike_sites_e": {"Zn1": 0.19, "Zn2": 0.03, "Zn3": 0.26}, "mean_basin_volumes_Å3": {"Ti": 10.7, "Au": 22.1, "Zn": 14.1}}, "ground_state": {"method": "r²SCAN", "program": "our DFT code", "energy_above_hull_meV_per_atom": 69, "magnetic_order": "none"}, "run_times": {"this_property": ["Our DFT code, r²SCAN single point with Bader charges (9 atoms, 605 k-points): 17 s on 16 vCPUs (AMD EPYC)."]}}